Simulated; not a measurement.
{"formula": "Cu3FeO6", "space_group": "Cmmm", "property": "orbital make-up of the electronic states", "method": {"name": "r²SCAN+U (U = 3 eV on Cu and 2.5 eV on Fe), with Löwdin's projections of the states", "program": "our DFT code", "known_error": "In our tests on eleven compounds of Cr to Ni, VASP's U, which acts on other orbitals than our DFT code's, gave the d states 1 to 9 points more of the valence edge, in one made the lowest empty state another band's, and moved the d states' centre up by up to 0.4 eV and the anion's p down by up to 0.6 in the five where those were compared, while another choice of orbitals often changes a share by 10 to 60% of itself."}, "notes": ["Our DFT code projects the states on free atoms' orbitals, made orthogonal by Löwdin's method, and our own script averages over energy, so counts and shares are approximate.", "A shell's centre is the mean energy of the middle 80% of its filled states, over all its element's atoms, and its marks are the means around their 10% and 90% points. Its count includes its share of the bonds, so a formally empty shell has one too.", "What a shell has below the lowest energy that is counted, as in the 2s bands of N, O and F, is left out, so its count can be short.", "Energies are from the valence-band top, and states are counted down to −12 eV. A shell may have gaps between its marks, so its centre is a mean and needn't be a level. Weight in a distant band can pull a mark far out, and the centre too.", "The U lowers the filled states of the shell that it acts on and raises the empty ones, so these figures depend on its size.", "The shares of the highest filled and the lowest empty state are means over any states that are degenerate with them. Those within 0.3 eV can differ, since a flatter band nearby can outweigh that state.", "The rest of the states lies in shells that aren't named, such as most elements' outer s, or in no orbital, as between the atoms. Most metals' empty p shells aren't projected on, so their neighbours' counts and shares take in part of that weight.", "The remaining notes are on the crystal's structure and ground state.", "In our tests on ten oxides and oxychlorides of divalent Cu, the gap in r²SCAN with a U missed measured ones by 0.4 eV on average, and was from 1.0 too narrow to 0.4 too wide.", "r²SCAN+U can choose the wrong magnetic order, or give one to a crystal that really has none.", "Where Cu is beyond divalent, the gap and the moments can be false: r²SCAN with a U gave both to LaCuO₃, whose films are paramagnetic metals (Wang et al., arXiv:2504.07369, 2025)."], "caution": "The crystal's structure or ground state is in some doubt; see the notes after the results.", "structure": {"cell": {"a": 6.778, "b": 9.543, "c": 3.054}, "sites": [["Cu", "2a", 0, 0, 0], ["Cu", "4f", 0.25, 0.25, 0.5], ["Fe", "2b", 0.5, 0, 0], ["O", "4j", 0, 0.3604, 0.5], ["O", "8p", 0.1976, 0.1261, 0]], "relaxed_in": "r²SCAN+U (U = 3 eV on Cu and 2.5 eV on Fe)", "starting_structure": "a calculated one from the Alexandria database"}, "values": {"filled_shells": {"Cu 3d": {"electrons_per_atom": 9.0, "centre_eV": -4.63, "lower_mark_eV": -6.6, "upper_mark_eV": -2.3}, "Fe 3d": {"electrons_per_atom": 5.6, "centre_eV": -6.07, "lower_mark_eV": -7.2, "upper_mark_eV": -2.2}, "O 2p": {"electrons_per_atom": 5.0, "centre_eV": -3.15, "lower_mark_eV": -6.5, "upper_mark_eV": -0.7}}, "shares_within_0.3_eV_of_the_valence_band_top_percent": {"O 2p": 81, "Cu 3d": 11, "Fe 3d": 6, "the rest": 2}, "shares_within_0.3_eV_of_the_conduction_band_bottom_percent": {"O 2p": 46, "Cu 3d": 45, "Fe 3d": 4, "the rest": 5}, "shares_of_the_highest_filled_state_percent": {"O 2p": 87, "Cu 3d": 11, "the rest": 1}, "shares_of_the_lowest_empty_state_percent": {"Cu 3d": 51, "O 2p": 35, "Fe 3d": 8, "the rest": 7}}, "ground_state": {"method": "r²SCAN+U", "program": "our DFT code", "energy_above_hull_meV_per_atom": 154, "magnetic_order": "antiferromagnetic"}, "notes_on_the_results": {"notes": ["The remaining notes are on the crystal's structure and ground state.", "In its magnetic order, a distortion strains the crystal by up to 0.5% and shifts atoms by up to 0.03 Å, which is averaged out in the structure that is given.", "The electrons with a U may settle in several states, and this is the lowest that a search found in this cell."]}, "run_times": {"this_property": ["Our DFT code, r²SCAN+U single point with density of states (20 atoms, 6×6×6 k-mesh, 1,100-point k-mesh for the density of states, spin-polarised): 2.3 min on 16 vCPUs (AMD EPYC)."]}}